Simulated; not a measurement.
{"formula": "TiRhGe", "space_group": "Pnma", "property": "Bader charges", "method": {"name": "r²SCAN, with Bader's analysis of the density", "program": "our DFT code", "known_error": "In our tests on over 100 crystals, our DFT code's and VASP's mean charges of an element differed by 0.01 e in the median, and by about 0.3 e at most, in perchlorates, where our DFT code's match a calculation with all the electrons."}, "notes": ["A Bader charge is not an oxidation state: in a salt it's usually smaller, and in an alloy it also counts how the atoms share the space.", "Our own script averages the atoms' charges, and gives any maximum of the density on a bond between two like atoms of a non-metal or metalloid to those atoms.", "Electrons between the atoms, as in an electride, count as an atom's unless the density has a maximum there."], "caution": "The crystal's structure or ground state is in some doubt; see the notes after the results.", "values": {"mean_charges_e": {"Ti": 1.45, "Rh": -0.96, "Ge": -0.49}, "mean_basin_volumes_Å3": {"Ti": 10.5, "Rh": 18.3, "Ge": 16.4}}, "structure": {"cell": {"a": 6.308, "b": 3.88, "c": 7.395}, "sites": [["Ti", "4c", 0.0292, 0.25, 0.1945], ["Rh", "4c", 0.1465, 0.25, 0.5665], ["Ge", "4c", 0.2544, 0.25, 0.8841]], "relaxed_in": "r²SCAN", "starting_structure": "a calculated one from the Alexandria database"}, "ground_state": {"method": "r²SCAN", "program": "our DFT code", "energy_above_hull_meV_per_atom": 13, "magnetic_order": "none"}, "notes_on_the_results": {"notes": ["The remaining notes are on the crystal's structure and ground state.", "The crystal lies 13 meV per atom above another structure of this formula, one from the Materials Project in space group Ima2."]}, "run_times": {"this_property": ["Our DFT code, r²SCAN single point with Bader charges (12 atoms, 480 k-points): 62 s on 4 vCPUs (Intel Xeon)."]}}